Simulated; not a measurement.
{"formula": "MgSn4", "space_group": "I4/mmm", "property": "Bader charges", "method": {"name": "r²SCAN, with Bader's analysis of the density", "program": "our DFT code", "known_error": "In our tests on over 100 crystals, our DFT code's and VASP's mean charges of an element differed by 0.01 e in the median, and by about 0.3 e at most, in perchlorates, where our DFT code's match a calculation with all the electrons."}, "notes": ["A Bader charge is not an oxidation state: in a salt it's usually smaller, and in an alloy it also counts how the atoms share the space.", "Our own script averages the atoms' charges, and gives any maximum of the density on a bond between two like atoms of a non-metal or metalloid to those atoms.", "Electrons between the atoms, as in an electride, count as an atom's unless the density has a maximum there.", "The values leave out spin–orbit coupling.", "The remaining notes are on the crystal's structure and ground state.", "r²SCAN puts grey tin, the reference for Sn, about 0.1 eV per atom too far below white tin, the metal (against the real difference in Mehl et al., arXiv:2010.07168). So a metal's formation energy can be about 0.1 eV too high for each Sn atom, as our fit to measured intermetallics also finds, with a wide scatter. That changes its energy above the hull only where elemental Sn is a competing phase."], "values": {"mean_charges_e": {"Mg": 1.5, "Sn": -0.37}, "mean_basin_volumes_Å3": {"Mg": 8.2, "Sn": 34.5}}, "structure": {"cell": {"a": 7.088, "c": 5.828}, "sites": [["Mg", "2a", 0, 0, 0], ["Sn", "8h", 0.2955, 0.2955, 0]], "relaxed_in": "r²SCAN", "starting_structure": "a calculated one from the Alexandria database"}, "ground_state": {"method": "r²SCAN", "program": "our DFT code", "energy_above_hull_meV_per_atom": 131, "magnetic_order": "none"}, "run_times": {"this_property": ["Our DFT code, r²SCAN single point with Bader charges (5 atoms, 9×9×9 k-mesh): 17 s on 4 vCPUs (Intel Xeon)."]}}